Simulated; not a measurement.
{"formula": "MnCo4", "space_group": "I4/m", "property": "magnetic moments under pressure", "method": {"name": "r²SCAN, from cells of slightly less and more volume with the shape and atoms relaxed, at 0 K", "program": "dft", "known_error": "In our tests of r²SCAN on three strongly magnetic metals, the net moment's fall with pressure was within 12% of the measured one in two of them, but three times too small in YFe₂, and in 29 crystals whose d ln m/d ln V was 1 or more, another meta-GGA found no magnetic order in half, and typically differed by a factor of two in the rest."}, "notes": ["The remaining notes are on the crystal's structure and ground state.", "r²SCAN puts the magnetic metals Cr, Fe and Co too low in energy beside many of their compounds, so one that has been made can seem unstable, most of all where that element is among its competing phases.", "r²SCAN can give a metal moments that are too large, or that the real one lacks, and can choose the wrong order."], "caution": "Some of these results are doubtful; see the notes after them.", "values": {"log_moment_slope_with_log_volume": 0.48, "hydrostatic_bulk_modulus_GPa": 174}, "structure": {"cell": {"a": 5.549, "c": 3.718}, "sites": [["Mn", "2a", 0, 0, 0], ["Co", "8h", 0.1966, 0.4078, 0]], "relaxed_in": "r²SCAN", "starting_structure": "a calculated one from the Alexandria database"}, "ground_state": {"method": "r²SCAN", "program": "dft", "energy_above_hull_meV_per_atom": 106, "magnetic_order": "ferromagnetic"}, "notes_on_the_results": {"notes": ["With 2% less and more volume (steps of 0.02 in ln V), and the shape and atoms relaxed, in the same magnetic order, the pressure changes by +3.66 and −3.30 GPa, which is a bulk modulus of 174 GPa. Each 1% of volume changes a by 0.31% and c by 0.39%.", "The integral of the spin density's size, which is 2.36 μB per atom, changes by −0.95% when squeezed and by +0.97% when stretched, so d ln m/d ln V is 0.48. The net moment changes by −0.092 and +0.097 μB per formula unit.", "In this method a strain lowers the structure's energy, so it is mechanically unstable, and these results are for it with its symmetry kept."]}, "run_times": {"this_property": ["r²SCAN relaxation in a fixed cell, 7 runs (5 atoms, 2,048 k-points, spin-polarised): from 15 s (2 steps) to 22 s (3 steps) on 16 vCPUs (AMD EPYC), summing to 2.2 min."]}}